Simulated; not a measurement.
{"formula": "C14H15FN4O4", "space_group": "P-1", "property": "effective masses", "method": {"name": "r²SCAN+rVV10 without spin–orbit coupling or phonons, as the bare bands' conductivity masses, averaged over each edge's carriers at 300 K", "program": "The DFT code and BoltzTraP2 26.3.1"}, "notes": ["A carrier's mass is the harmonic mean over directions.", "The distance to the next band is the least at one k-point, among the states within 0.1 eV of the edge.", "A density-of-states mass gives the effective density of states at 300 K, and can lie under the conductivity mass where a band isn't parabolic.", "Values are capped at 50 mₑ. A heavier mass is only rough, and the interpolation's noise can make it far too light.", "Coordinates of k are in the reciprocal axes of the conventional cell.", "The remaining notes are on the crystal's structure and ground state.", "In a crystal of molecules, the gap in r²SCAN+rVV10 was typically 35 to 45% narrower than by G₀W₀ in our tests."], "structure": {"cell": {"a": 4.981, "b": 9.561, "c": 14.72, "alpha": 76.86, "beta": 88.91, "gamma": 78.09}, "sites": [["C", "2i", 0.0079, 0.1975, 0.4329], ["C", "2i", 0.068, 0.4734, 0.2386], ["C", "2i", 0.082, 0.2539, 0.5138], ["C", "2i", 0.0923, 0.6096, 0.9172], ["C", "2i", 0.1144, 0.0361, 0.328], ["C", "2i", 0.1275, 0.8907, 0.7212], ["C", "2i", 0.1696, 0.3148, 0.1261], ["C", "2i", 0.1849, 0.0825, 0.4053], ["C", "2i", 0.2261, 0.2024, 0.7834], ["C", "2i", 0.2331, 0.7375, 0.6201], ["C", "2i", 0.2506, 0.4979, 0.887], ["C", "2i", 0.304, 0.1209, 0.8843], ["C", "2i", 0.3564, 0.3349, 0.7747], ["C", "2i", 0.4101, 0.8522, 0.1049], ["H", "2i", 0.0065, 0.2326, 0.7682], ["H", "2i", 0.0931, 0.6292, 0.3923], ["H", "2i", 0.1895, 0.9187, 0.7839], ["H", "2i", 0.1653, 0.1688, 0.9327], ["H", "2i", 0.2459, 0.9453, 0.306], ["H", "2i", 0.252, 0.9372, 0.1244], ["H", "2i", 0.3244, 0.1403, 0.7336], ["H", "2i", 0.3059, 0.0039, 0.8973], ["H", "2i", 0.3244, 0.6863, 0.4565], ["H", "2i", 0.375, 0.0291, 0.444], ["H", "2i", 0.3788, 0.6464, 0.6033], ["H", "2i", 0.3633, 0.8403, 0.0355], ["H", "2i", 0.4122, 0.3099, 0.2414], ["H", "2i", 0.4031, 0.3848, 0.7034], ["H", "2i", 0.4451, 0.4379, 0.9202], ["O", "2i", 0.1338, 0.5027, 0.3111], ["O", "2i", 0.3253, 0.2389, 0.5377], ["O", "2i", 0.3291, 0.2153, 0.101], ["O", "2i", 0.4028, 0.7132, 0.1707], ["N", "2i", 0.1293, 0.6782, 0.444], ["N", "2i", 0.1721, 0.4549, 0.8112], ["N", "2i", 0.2288, 0.366, 0.2026], ["N", "2i", 0.2971, 0.7793, 0.6958], ["F", "2i", 0.1722, 0.6518, 0.9918]], "relaxed_in": "r²SCAN+rVV10", "starting_structure": "a measured one from the Crystallography Open Database"}, "values": {"electron_mass_mₑ": 10, "electron_masses_by_direction_mₑ": {"along a": 3.6, "at 13° from the normal to the ac plane": "over 50", "normal to the ab plane": "over 50"}, "electron_density_of_states_mass_mₑ": 7.0, "effective_density_of_conduction_states_at_300_K_per_cm3": 4.6e+20, "conduction_bottom_at": "zone-boundary point k = (0.5, 0, 0)", "distance_to_the_next_conduction_band_eV": 0.25, "hole_mass_mₑ": "over 50", "hole_masses_by_direction_mₑ": {"at 2° from a": "over 50", "at 14° from b": "over 50", "at 3° from the normal to the ab plane": "over 50"}, "hole_density_of_states_mass_mₑ": 14, "effective_density_of_valence_states_at_300_K_per_cm3": 1.3e+21, "valence_top_at": "Γ", "distance_to_the_next_valence_band_eV": 0.11}, "ground_state": {"method": "r²SCAN+rVV10", "program": "dft", "energy_above_hull_meV_per_atom": 231, "magnetic_order": "none"}, "notes_on_the_results": {"notes": ["Electrons, whose edge lies at the zone-boundary point k = (0.5, 0, 0): 3.56 mₑ along a, 68 at 13° from the normal to the ac plane and 2000 normal to the ab plane, with a harmonic mean of 10.1. Their density-of-states mass, with all bands and valleys, is 6.98 mₑ. At the edge's own wavevector, the next band lies 0.28 eV higher. Among the states within 0.1 eV of the edge, that vertical distance falls to about 0.25 eV.", "Holes, whose edge lies at Γ: 52 mₑ at 2° from a, 230 at 14° from b and 1200 at 3° from the normal to the ab plane, with a harmonic mean of 120. Their density-of-states mass, with all bands and valleys, is 14.2 mₑ. At the edge's own wavevector, the next band lies 0.13 eV lower. Among the states within 0.1 eV of the edge, that vertical distance falls to about 0.11 eV.", "The remaining notes are on the crystal's structure and ground state.", "Its volume ends 7% smaller than in the measured structure from which it began. The calculation leaves out thermal and zero-point expansion."], "on_the_method": {"known_error": "We have no test on crystals of molecules or on bands as narrow as its electrons' and holes', whose masses depend strongly on the functional, and whose real carriers often hop as small polarons."}}, "run_times": {"this_property": ["r²SCAN+rVV10 single point with band energies, 4 runs (76 atoms, 20 k-points): from 17 s (bands at 52 k-points) to 2.5 min (bands at 148 k-points) on 16 vCPUs, summing to 5.5 min.", "BoltzTraP2, band interpolation and Boltzmann transport (76 atoms, 7 bands, 160 irreducible k-points): 3 s on 4 vCPUs (Intel Xeon).", "Together these used 88 vCPU-minutes."]}}